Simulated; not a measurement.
{"formula": "Pb2V2O5(SeO3)2", "space_group": "P-1", "property": "relaxed structure and ground state", "method": {"name": "revPBE", "program": "dft", "in_general": "The crystal is relaxed with density functional theory in a plane-wave PAW code, using revPBE, a GGA functional, with spin. DFT starts from a learned potential's guess (PET-MAD or PET-OMat) where that lies near the starting structure, and from the starting structure too where the guess goes far. A few collinear magnetic orders are tried wherever a moment survives, and the relaxation keeps the starting symmetry unless such an order lowers it. All this is at 0 K, for perfectly ordered crystals, without zero-point energy, spin–orbit coupling, a Hubbard U or long-range dispersion forces.", "caveats": ["Spin–orbit coupling, which is left out, may narrow this gap. In our tests on 186 insulators with lead, pooled over methods from PBE and r²SCAN to hybrids and G₀W₀, it took 0.3 eV off the gap in the median, and up to 1.4."]}, "structure": {"cell": {"a": 7.156, "b": 7.435, "c": 10.442, "alpha": 98.5, "beta": 93.72, "gamma": 95.78}, "sites": [["Pb", "2i", 0.1242, 0.4497, 0.2336], ["Pb", "2i", 0.195, 0.1468, 0.8644], ["V", "2i", 0.3192, 0.9399, 0.2581], ["V", "2i", 0.3356, 0.8335, 0.5494], ["Se", "2i", 0.3313, 0.6641, 0.9637], ["Se", "2i", 0.3526, 0.4051, 0.5983], ["O", "2i", 0.1269, 0.7524, 0.9267], ["O", "2i", 0.1197, 0.7415, 0.5401], ["O", "2i", 0.1234, 0.7821, 0.2293], ["O", "2i", 0.2491, 0.3966, 0.7411], ["O", "2i", 0.2509, 0.1185, 0.2006], ["O", "2i", 0.2567, 0.469, 0.0311], ["O", "2i", 0.3247, 0.0057, 0.4358], ["O", "2i", 0.3778, 0.9794, 0.698], ["O", "2i", 0.4353, 0.6874, 0.3753], ["O", "2i", 0.4385, 0.8172, 0.1026], ["O", "2i", 0.4546, 0.6343, 0.6226]], "relaxed_in": "revPBE", "starting_structure": "a measured one from the Crystallography Open Database", "before_relaxation": {"space_group": "P-1", "cell": {"a": 6.832, "b": 7.181, "c": 9.857, "alpha": 96.03, "beta": 93.66, "gamma": 95.45}, "sites": [["Pb", "2i", 0.1366, 0.4492, 0.2531], ["Pb", "2i", 0.1778, 0.1435, 0.8967], ["V", "2i", 0.3343, 0.9421, 0.2479], ["V", "2i", 0.3427, 0.8411, 0.5517], ["Se", "2i", 0.3335, 0.6621, 0.953], ["Se", "2i", 0.3416, 0.403, 0.6021], ["O", "2i", 0.1173, 0.7511, 0.9223], ["O", "2i", 0.1202, 0.7345, 0.5298], ["O", "2i", 0.1332, 0.785, 0.2276], ["O", "2i", 0.2287, 0.3922, 0.7468], ["O", "2i", 0.2608, 0.1207, 0.175], ["O", "2i", 0.2685, 0.4733, 0.0389], ["O", "2i", 0.3345, 0.0283, 0.4327], ["O", "2i", 0.3615, 0.972, 0.7088], ["O", "2i", 0.4472, 0.7025, 0.3676], ["O", "2i", 0.451, 0.8193, 0.0872], ["O", "2i", 0.4632, 0.6279, 0.6275]]}}, "values": {"volume_Å3_per_atom": 16.03, "density_g_per_cm3": 5.18, "formation_energy_eV_per_atom": -1.434, "band_gap_eV": 2.51, "least_direct_gap_eV": 2.54, "magnetic_order": "none"}, "measured": ["Measured at an unlisted temperature: a = 6.832 Å, b = 7.181 Å, c = 9.857 Å, α = 96.03°, β = 93.66° and γ = 95.45° (Li et al., Inorganic Chemistry, 2010; COD 4315913). The relaxed volume is 14.1% larger. In the measured cell, the relaxed fractional coordinates put the farthest atom 0.35 Å from its measured place. One Pb atom's 8 nearest O in the measured crystal lie at a mean of 2.65 Å, and in the relaxed one the same atoms lie at a mean of 2.85 Å. Either the calculation or the measurement may be at fault, since published coordinates are often much less sure than the cell."], "notes_on_the_results": {"notes": ["Relaxed Pb₂V₂O₅(SeO₃)₂: space group P-1, 34 atoms in the primitive cell, 16.03 Å³ per atom, 5.18 g/cm³", "Neighbours: Pb1 has 5 O at 2.39 to 2.88 Å [1 more O at 3.02 Å]. Pb2 has 5 O at 2.43 to 2.72 Å [1 more O at 3.09 Å]. V1 has 5 O at 1.64 to 2.19 Å [VO₅ square pyramid; 1 more O at 2.56 Å]. V2 has 6 O (5 at 1.62 to 2.18 and 1 at 2.58 Å) [VO₆ octahedron, uneven bonds, angles 72 to 107°]. Se1 and Se2 have 3 O at 1.71 to 1.78 Å [SeO₃ trigonal pyramid]. O1 and O4 have 1 Se at 1.71 Å and 1 Pb at 2.43 to 2.57 Å (Se–O–Pb 118 to 131°). O2 has 1 V at 1.62 Å. O3 has 1 V at 1.71 Å and 2 Pb at 2.48 and 2.56 Å. O5 has 1 V at 1.64 Å and 1 Pb at 2.69 Å (V–O–Pb 151°). O6 has 1 Se at 1.75 Å and 2 Pb at 2.39 and 2.72 Å. O7 has 3 V (1 at 1.84, 1 at 1.87 and 1 at 2.58 Å, the nearest two 122° apart). O8 has 2 V at 1.75 and 2.19 Å (110° apart) and 1 Pb at 2.50 Å. O9 and O10 have 1 Se at 1.75 to 1.78 Å, 1 V at 2.02 to 2.18 Å (Se–O–V 114 to 130°) and 1 Pb at 2.60 to 2.88 Å. O11 has 1 Se at 1.76 Å and 1 V at 2.00 Å (Se–O–V 123°). The shortest V–V distance is 3.24 Å and Pb–V 3.74 Å.", "Formation energy: −1.434 eV per atom, from fcc Pb (space group Fm-3m), bcc V (space group Im-3m), trigonal Se (space group P3_121) and O₂ molecules.", "Magnetism: no moments survive from a start with parallel spins.", "Band gap (revPBE): 2.51 eV, indirect, from a point near k = (0.38, 0.12, −0.5) to a point near k = (0.43, 0.4, 0.33). At their nearest, the two edges' k-points lie 0.26 Å⁻¹ apart. The least direct gap is 2.54 eV, at a point near k = (0.44, 0.32, 0.34). Spin–orbit coupling, which is left out, may narrow this gap. In our tests on 186 insulators with lead, pooled over methods from PBE and r²SCAN to hybrids and G₀W₀, it took 0.3 eV off the gap in the median, and up to 1.4. Here k is in the reciprocal axes of the conventional cell."]}, "run_times": {"this_calculation": ["The learned potential PET-OMat, first guess at the structure, which DFT may not use (34 atoms): 12 s on 4 vCPUs (AMD EPYC).", "revPBE single point (34 atoms, 24 k-points, spin-polarised): 9 s on 16 vCPUs (AMD EPYC).", "revPBE relaxation, 3 runs (34 atoms): from 15 s (18 k-points, 7 steps) to 31 s (80 k-points, 2 steps) on 16 vCPUs (AMD EPYC), summing to 67 s.", "revPBE single point with band energies, 3 runs (34 atoms, 18 k-points): from 20 s (bands at 31 k-points) to 26 s (bands at 82 k-points) on 16 vCPUs, summing to 69 s.", "Together these used 39 vCPU-minutes."]}}